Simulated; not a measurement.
{"formula": "Rb2MgCdCl6", "space_group": "R-3m", "property": "spin–orbit splittings at the band edges", "method": {"name": "r²SCAN with spin–orbit coupling", "program": "dft", "known_error": "In our tests on 11 semiconductors with no atom heavier than tellurium, r²SCAN's split-off energies were typically 5% under the measured ones (in Carrier and Wei, arXiv:cond-mat/0403409), while its gaps are usually too narrow, and its spin splittings have had only one test against measurement (Sakano et al., arXiv:1205.3005)."}, "notes": ["The bands, and so the gap, were made self-consistent with spin–orbit coupling, with no atom moved.", "The crystal has an inversion, which with time reversal keeps every level twofold, so no band's spins are split.", "The remaining notes are on the crystal's structure and ground state.", "The gap of a halide in r²SCAN+rVV10 is typically 25 to 35% too narrow, by our tests."], "caution": "Some of these results are doubtful; see the notes after them.", "structure": {"cell": {"a": 7.141, "c": 36.244}, "sites": [["Rb", "6c", 0, 0, 0.1259], ["Rb", "6c", 0, 0, 0.2904], ["Mg", "3a", 0, 0, 0], ["Mg", "3b", 0, 0, 0.5], ["Cd", "6c", 0, 0, 0.413], ["Cl", "18h", 0.1635, 0.8365, 0.4592], ["Cl", "18h", 0.162, 0.838, 0.0397]], "relaxed_in": "r²SCAN+rVV10", "starting_structure": "a calculated one from the Alexandria database"}, "values": {"r²SCAN_gap_without_the_coupling_eV": 4.36, "r²SCAN_gap_with_the_coupling_eV": 4.35, "valence_top_at": "Γ", "conduction_bottom_at": "Γ", "valence_spin_splitting_meV": 0, "valence_spin_splitting_coefficient_α_eV_Å": 0, "conduction_spin_splitting_meV": 0, "conduction_spin_splitting_coefficient_α_eV_Å": 0}, "ground_state": {"method": "r²SCAN+rVV10", "program": "dft", "energy_above_hull_meV_per_atom": 18, "magnetic_order": "none"}, "notes_on_the_results": {"notes": ["Without the coupling, the valence edge at Γ has three levels within 48 meV. With it, the second pair of levels there lies 29 meV lower than the first, and the third 80 meV lower. The closest fit to one threefold level has a split-off energy of 57 meV. That doesn't count as a value, since without the coupling another level lies only 76 meV beyond them, and may be among those pairs.", "Without the coupling, the conduction edge isn't a threefold level that lies clear of the other bands, so it gets no split-off energy."]}, "run_times": {"this_property": ["r²SCAN single point, 2 runs (20 atoms): 17 s (25 k-points) and 31 s (81 k-points) on 4 vCPUs (Intel Xeon).", "r²SCAN single point with band energies, 2 runs (20 atoms, 25 k-points): 7 s (bands at 20 k-points) and 9 s (bands at 26 k-points) on 16 vCPUs (Intel Xeon).", "r²SCAN+SOC single point with band energies (20 atoms, 25 k-points, with a search for the band edges over many further k-points): 35 s on 16 vCPUs (Intel Xeon).", "Together these used 17 vCPU-minutes."]}}